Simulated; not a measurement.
{"formula": "LaMg2Ni", "space_group": "Cmcm", "property": "relaxed structure and formation energy", "method": {"name": "r²SCAN", "program": "dft", "known_error": "On alloys and other crystals with few anions or none in our tests, it missed measured formation enthalpies by 0.05 eV per atom and volumes by 1.5% on average."}, "notes": ["A learned potential took the relaxation's first steps, and DFT finished it. No distortion of lower symmetry was looked for, except any that an order of spins or orbitals brings, so the crystal may be unstable against one.", "The hull is built from a list of measured and predicted phases of these elements, in the same method. Most of those were relaxed by a learned potential and then loosely by DFT, which in a few left the potential's cell as it was.", "In our tests the cohesive energies of 22 transition metals missed by 0.4 eV per atom on average, and a compound carries its elements' errors in proportion.", "The states at the Fermi level are averaged over about 0.1 eV.", "The formation energy is relative to double hcp La, hcp Mg and ferromagnetic fcc Ni.", "Our list of phases has no other structure of this formula, so none was compared."], "structure": {"cell": {"a": 4.306, "b": 10.081, "c": 8.225}, "sites": [["La", "4c", 0, 0.0549, 0.25], ["Mg", "8f", 0, 0.3424, 0.0547], ["Ni", "4c", 0, 0.7816, 0.25]], "relaxed_in": "r²SCAN", "before_relaxation": {"source": "a measured one from the Crystallography Open Database", "space_group": "Cmcm", "cell": {"a": 4.227, "b": 10.303, "c": 8.36}, "sites": [["La", "4c", 0, 0.0597, 0.25], ["Mg", "8f", 0, 0.3457, 0.0552], ["Ni", "4c", 0, 0.7734, 0.25]]}}, "values": {"formation_energy_eV_per_atom": -0.208, "energy_above_hull_meV_per_atom": 0, "cohesive_energy_eV_per_atom": 3.21, "band_gap_eV": 0.0, "states_at_fermi_level_per_eV_per_atom": 0.61, "unenhanced_sommerfeld_coefficient_mJ_per_K2_per_mol_of_atoms": 1.44, "density_g_per_cm3": 4.58, "volume_Å3_per_atom": 22.31, "magnetic_order": "none", "dimensions_of_bonding": 3, "is_polar": false, "nearest_neighbours_Å": {"La–Ni": 2.76, "Mg–Ni": 2.76}, "neighbours": {"La": "3 Ni (1 at 2.76 and 2 at 3.14 Å) and 10 Mg (2 at 3.31, 4 at 3.44 and 4 at 3.46 Å)", "Mg": "3 Ni (2 at 2.76 and 1 at 2.80 Å), 4 Mg (2 at 2.99, 1 at 3.21 and 1 at 3.30 Å) and 5 La (1 at 3.31, 2 at 3.44 and 2 at 3.46 Å)", "Ni": "6 Mg (4 at 2.76 and 2 at 2.80 Å) and 3 La (1 at 2.76 and 2 at 3.14 Å)"}, "lowest_mixture_of_other_formulas": [{"formula": "LaMg3", "space_group": "Fm-3m", "share_of_atoms": 0.462, "formation_energy_eV_per_atom": -0.152, "structure_is_from": "the Materials Project"}, {"formula": "LaMg2Ni3", "space_group": "P6/mmm", "share_of_atoms": 0.346, "formation_energy_eV_per_atom": -0.221, "structure_is_by_analogy": true}, {"formula": "La2MgNi2", "space_group": "P4/mbm", "share_of_atoms": 0.192, "formation_energy_eV_per_atom": -0.248, "structure_is_from": "the Materials Project"}], "energy_above_that_mixture_meV_per_atom": -14}, "measured": ["Measured at an unlisted temperature: a = 4.227 Å, b = 10.303 Å and c = 8.360 Å (Renaudin et al., Journal of Alloys and Compounds 350, 145, 2003; COD 1532041). The relaxed volume is 1.9% smaller. In the measured cell, the relaxed fractional coordinates put every atom within 0.09 Å of its measured place.", "Measured: volume 22.75 Å³/atom (diffraction)."], "notes_on_the_results": {"notes": ["The relaxed crystal is itself among the listed phases, one from the Materials Project, and the Materials Project or the COD lists a sample in its space group.", "No lower state came from starting with parallel or opposed spins."]}, "run_times": {"relaxation_and_ground_state": ["r²SCAN single point, 8 runs (8 atoms): from 6 s (240 k-points, light settings) to 2.0 min (240 k-points, spin-polarised, light settings) on 4 vCPUs (AMD EPYC), summing to 5.0 min.", "r²SCAN single point, 4 runs (16 atoms, spin-polarised, light settings): from 16 s (120 k-points) to 22 s (128 k-points) on 16 vCPUs (AMD EPYC), summing to 74 s.", "r²SCAN relaxation (8 atoms, 240 k-points, 9 steps): 65 s on 16 vCPUs (AMD EPYC).", "r²SCAN single point with band energies (8 atoms, 240 k-points, bands at 222 k-points): 6 s on 16 vCPUs (AMD EPYC).", "Together these used 59 vCPU-minutes."]}}